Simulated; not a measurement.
{"formula": "Y2Pt2Zn", "space_group": "Immm", "property": "Bader charges", "method": {"name": "r²SCAN, with Bader's analysis of the density", "program": "our DFT code", "known_error": "In our tests on over 100 crystals, our DFT code's and VASP's mean charges of an element differed by 0.01 e in the median, and by about 0.3 e at most, in perchlorates, where our DFT code's match a calculation with all the electrons."}, "notes": ["A Bader charge is not an oxidation state: in a salt it's usually smaller, and in an alloy it also counts how the atoms share the space.", "Our own script averages the atoms' charges, and gives any maximum of the density on a bond between two like atoms of a non-metal or metalloid to those atoms.", "Electrons between the atoms, as in an electride, count as an atom's unless the density has a maximum there.", "The values leave out spin–orbit coupling."], "structure": {"cell": {"a": 4.349, "b": 5.686, "c": 8.299}, "sites": [["Y", "4i", 0, 0, 0.3014], ["Pt", "4g", 0, 0.2606, 0], ["Zn", "2b", 0, 0.5, 0.5]], "relaxed_in": "r²SCAN", "starting_structure": "a calculated one from the Alexandria database"}, "values": {"mean_charges_e": {"Y": 1.7, "Pt": -1.69, "Zn": -0.03}, "mean_basin_volumes_Å3": {"Y": 15.6, "Pt": 27.2, "Zn": 17.1}}, "ground_state": {"method": "r²SCAN", "program": "our DFT code", "energy_above_hull_meV_per_atom": 49, "magnetic_order": "none"}, "run_times": {"this_property": ["Our DFT code, r²SCAN single point with Bader charges (5 atoms, 864 k-points): 20 s on 4 vCPUs (AMD EPYC)."]}}